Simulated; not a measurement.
{"formula": "Na3Cr2SbTe6", "space_group": "C2/m", "property": "refractive index and optical absorption", "method": {"name": "r²SCAN+rVV10 by independent particles, moved to HSE06's gap, without excitons, local fields, phonons or spin–orbit coupling", "program": "dft", "known_error": "We have no test on magnets, and in our tests on 54 other crystals with direct gaps over 1.2 eV, it missed the refractive index measured below the gap by 3% on average."}, "notes": ["HSE06 can open a false gap in a magnetic chalcogenide, pnictide or intermetallic compound of V, Cr, Fe, Co or Ni that is really a metal, or make a real gap far too wide: in one of our tests three times the measured one.", "The onsets share the error of HSE06's gap. In our tests on 44 magnetic insulators of 3d metals, HSE06 missed the measured gap, mostly an edge of absorption, by 0.7 eV on average, and was usually too wide.", "Coordinates of k are in the reciprocal axes of the conventional cell.", "The remaining notes are on the crystal's structure and ground state.", "r²SCAN+rVV10 can choose the wrong magnetic order, or give one to a crystal that really has none."], "caution": "Some of these results are doubtful; see the notes after them.", "structure": {"cell": {"a": 7.19, "b": 12.459, "c": 7.779, "beta": 108.06}, "sites": [["Na", "2a", 0, 0, 0], ["Na", "4g", 0, 0.3438, 0], ["Cr", "4h", 0, 0.1675, 0.5], ["Sb", "2d", 0, 0.5, 0.5], ["Te", "4i", 0.2124, 0, 0.7108], ["Te", "8j", 0.2494, 0.1792, 0.2869]], "relaxed_in": "r²SCAN+rVV10", "starting_structure": "a calculated one from the Alexandria database"}, "values": {"refractive_index_at_long_wavelengths": 3.57, "electronic_permittivity": 12.7, "refractive_index_at_589_nm": 4.06, "refractive_index_at_589_nm_by_polarisation": {"at 6° from c": 3.69, "nearly perpendicular to the bc plane": 4.08, "along b": 4.38}, "birefringence_at_long_wavelengths": 0.616, "birefringence_at_589_nm": 0.69, "abbe_number": null, "onset_of_direct_absorption_at_1_per_μm_eV": 0.69, "onset_above_band_gap_eV": 0.09, "onset_of_direct_absorption_at_10_per_μm_eV": 1.78, "direct_absorption_at_589_nm_per_μm": 22, "efficiency_of_an_ideal_solar_cell_0.5_μm_thick_by_direct_absorption_percent": 17.7}, "ground_state": {"method": "r²SCAN+rVV10", "program": "dft", "energy_above_hull_meV_per_atom": 26, "magnetic_order": "ferromagnetic"}, "notes_on_the_results": {"notes": ["Every transition is moved up by 0.32 eV, which makes the least direct gap 0.62 eV, as in HSE06. The band gap in HSE06 is 0.60 eV, and without phonons nothing is absorbed between the two.", "The transition across r²SCAN+rVV10's least direct gap, at the zone-boundary point k = (0, 0, 0.5), is weak: its Kane energy 2|p|²/m is 0.35 eV, as a mean over polarisations. The first transition at that point whose mean Kane energy is 1 eV or more lies 1.63 eV higher.", "Some polarisation reaches 1 per μm at 0.63 eV, and at 1.00 eV all of them do, a spread of 0.37 eV. The first polarisation lies at 26° from a and the last nearly perpendicular to the ab plane, 60° apart.", "Up to 8 eV, the mean ε₂, smoothed by 0.1 eV, has peaks of 4.2 at 1.3 eV, 15 at 3.3 eV and 15 at 3.9 eV.", "Light of 589 nm lies above the direct gap, so the index there is the real part of a complex one, which we haven't tested and which can change fast with the wavelength. The mean index doesn't rise from 656 nm to 486, where it is 4.15 and 3.63, so it has no Abbe number.", "Sunlight (AM1.5G) offers 62.4 mA/cm² above the band gap of 0.60 eV, of which a film 500 nm thick on a mirror, with no reflection at its front, absorbs 58.9. With only the radiative loss of a perfect absorber with that gap, a film's efficiency would be 17.7%. That is as uncertain as the absorption near the edge.", "The shift exceeds the gap that it corrects, so the strength of the absorption near the edge is uncertain. Where that absorption is strong, the index is uncertain too, even at long wavelengths. In a magnet one shift for all transitions is crude, and those within an ion's own shell, which colour many such crystals, are missing. If p, d or f levels of Sb and Te form a band edge, spin–orbit coupling mixes them, which can brighten a weak or forbidden transition, though not one that parity forbids, and can shrink the spread between polarisations.", "The remaining notes are on the crystal's structure and ground state.", "Calculated moments can open a gap as narrow as this crystal's in one that is really a metal, as r²SCAN's do in TaSe₂, though a real gap may also be wider."]}, "run_times": {"this_property": ["HSE06 single point with band energies, 3 runs (12 atoms, 3×3×3 k-mesh, spin-polarised): from 25 s to 79 s (both of those: bands at 7 k-points) on 16 vCPUs, summing to 2.7 min.", "PBEsol+U single point, 6 runs (12 atoms, 8 k-points, spin-polarised): 8 to 17 s each on 4 vCPUs (Intel Xeon), summing to 70 s.", "PBEsol+U search for the lowest filling of the orbitals (12 atoms, 8 k-points, spin-polarised, light settings): 82 s on 4 vCPUs (Intel Xeon).", "r²SCAN+rVV10 single point with independent-particle optics (12 atoms, 160 k-points, 80-point k-mesh for the optics, 156 bands, k·p interpolation between the k-points, spin-polarised): 1.8 min on 16 vCPUs (Intel Xeon).", "r²SCAN+rVV10 single point with independent-particle optics (12 atoms, 160 k-points, 1 k-point for the optics, 26 empty bands, spin-polarised): 95 s on 16 vCPUs (AMD EPYC).", "Together these used 1.8 vCPU-hours."]}}